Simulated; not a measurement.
{"formula": "ZrNi5Pt6", "space_group": "Cmmm", "property": "relaxed structure and formation energy", "method": {"name": "r²SCAN", "program": "our DFT code", "known_error": "On magnetic metals in our tests, it missed measured formation enthalpies by 0.08 eV per atom and volumes by 2% on average. Its competing phases and elements may have used any of our builds. Put on one zero, their energies agreed within 0.13 meV per atom in nine of ten, but about one magnetic run in fifty ended in another state."}, "notes": ["A learned potential took the relaxation's first steps, and DFT finished it. No distortion of lower symmetry was looked for, except any that an order of spins or orbitals brings, so the crystal may be unstable against one.", "The values with spin–orbit coupling rest on a further run, with no atom moved and the spins started along c. All the others leave it out. In our tests on six compounds, our DFT code and VASP differed by 0.01 eV per atom on average in the coupling's effect on the formation energy.", "The hull is built from a list of measured and predicted phases of these elements, in the same method. Most of those were relaxed by a learned potential and then loosely by DFT, which in a few left the potential's cell as it was.", "In our tests the cohesive energies of 22 transition metals missed by 0.4 eV per atom on average, and a compound carries its elements' errors in proportion.", "The states at the Fermi level are averaged over about 0.1 eV.", "A label such as Ni1 counts that element's sites, in the structure's order.", "The formation energy is relative to ω-Zr (lower in r²SCAN than its usual form), ferromagnetic fcc Ni and fcc Pt.", "Our list of phases has no other structure of this formula, so none was compared.", "r²SCAN can give a metal moments that are too large, or that the real one lacks, and can choose the wrong order."], "values": {"formation_energy_eV_per_atom": -0.376, "energy_above_hull_meV_per_atom": 71, "cohesive_energy_eV_per_atom": 5.63, "band_gap_eV": 0.0, "states_at_fermi_level_per_eV_per_atom": 0.85, "unenhanced_sommerfeld_coefficient_mJ_per_K2_per_mol_of_atoms": 2.01, "density_g_per_cm3": 15.5, "volume_Å3_per_atom": 13.89, "magnetic_order": "ferromagnetic", "kind_of_order_is_decided_in_this_method": true, "net_moment_μB_per_formula_unit": 5.12, "formation_energy_with_spin_orbit_eV_per_atom": -0.363, "band_gap_with_spin_orbit_eV": 0.0, "states_at_fermi_level_with_spin_orbit_per_eV_per_atom": 0.88, "dimensions_of_bonding": 3, "is_polar": false, "nearest_neighbours_Å": {"Ni–Pt": 2.58, "Ni–Ni": 2.64, "Zr–Pt": 2.72}, "neighbours": {"Zr": "8 Pt (4 at 2.72 and 4 at 2.75 Å) and 4 Ni at 2.79 Å [cuboctahedron]", "Ni1": "8 Pt (4 at 2.65 and 4 at 2.66 Å) and 4 Ni at 2.68 Å [cuboctahedron]", "Ni2": "2 Ni at 2.64 Å, 8 Pt (2 at 2.65, 4 at 2.73 and 2 at 2.77 Å) and 2 Zr at 2.79 Å [cuboctahedron]", "Ni3": "8 Pt (2 at 2.58, 4 at 2.64 and 2 at 2.67 Å) and 4 Ni (2 at 2.68 and 2 at 2.86 Å) [cuboctahedron]", "Pt1": "6 Ni (2 at 2.58, 2 at 2.65 and 2 at 2.77 Å), 2 Zr at 2.72 Å and 4 Pt at 2.76 Å [cuboctahedron]", "Pt2": "7 Ni at 2.64 to 2.73 Å, 4 Pt (2 at 2.69 and 2 at 2.76 Å) and 1 Zr at 2.75 Å [cuboctahedron]"}, "shortest_distances_of_other_pairs_Å": {"Zr–Zr": 3.88}, "lowest_mixture_of_other_formulas": [{"formula": "Ni3Pt", "space_group": "Pm-3m", "share_of_atoms": 0.333, "formation_energy_eV_per_atom": -0.09, "structure_is_from": "the Materials Project"}, {"formula": "NiPt", "space_group": "P4/mmm", "share_of_atoms": 0.333, "formation_energy_eV_per_atom": -0.132, "structure_is_from": "the Materials Project"}, {"formula": "ZrPt3", "space_group": "P6_3/mmc", "share_of_atoms": 0.333, "formation_energy_eV_per_atom": -1.119, "structure_is_from": "the Materials Project"}], "energy_above_that_mixture_meV_per_atom": 71}, "structure": {"cell": {"a": 3.877, "b": 11.59, "c": 7.418}, "sites": [["Zr", "2a", 0, 0, 0], ["Ni", "2d", 0, 0, 0.5], ["Ni", "4i", 0, 0.3272, 0], ["Ni", "4j", 0, 0.3405, 0.5], ["Pt", "4l", 0, 0.5, 0.2573], ["Pt", "8n", 0, 0.1698, 0.2588]], "relaxed_in": "r²SCAN", "before_relaxation": {"source": "a calculated one from the Alexandria database", "space_group": "Cmmm", "cell": {"a": 3.906, "b": 11.66, "c": 7.502}, "sites": [["Zr", "2a", 0, 0, 0], ["Ni", "2d", 0, 0, 0.5], ["Ni", "4i", 0, 0.328, 0], ["Ni", "4j", 0, 0.3386, 0.5], ["Pt", "4l", 0, 0.5, 0.2588], ["Pt", "8n", 0, 0.1694, 0.2583]]}}, "run_times": {"relaxation_and_ground_state": ["The learned potential PET-OMat, first guess at the structure, which DFT may not use (12 atoms): 11 s on 4 vCPUs (AMD EPYC).", "Our DFT code, r²SCAN single point, 2 runs (12 atoms): 24 s (300 k-points, light settings) and 26 s (48 k-points, spin-polarised) on 4 vCPUs (Intel Xeon).", "Our DFT code, r²SCAN single point, 28 runs (spin-polarised): from 12 s (12 atoms, 300 k-points, light settings) to 2.4 min (48 atoms, 72 k-points, light settings) on 16 vCPUs, summing to 27 min.", "Our DFT code, r²SCAN relaxation, 4 runs (spin-polarised): from 37 s (12 atoms, 240 k-points, 5 steps) to 5.6 min (24 atoms, 180 k-points, 10 steps) on 16 vCPUs (Intel Xeon), summing to 11 min.", "Our DFT code, r²SCAN single point (24 atoms, 160 k-points, spin-polarised, light settings): 67 s on 16 vCPUs (Intel Xeon).", "Our DFT code, r²SCAN single point with band energies (12 atoms, 600 k-points, bands at 204 k-points, spin-polarised): 51 s on 16 vCPUs (Intel Xeon).", "Our DFT code, r²SCAN single point with density of states (12 atoms, 108 k-points, 864-point k-mesh for the density of states, spin-polarised): 34 s on 16 vCPUs (Intel Xeon).", "Our DFT code, r²SCAN+SOC single point with density of states (12 atoms, 108 k-points, 864-point k-mesh for the density of states): 71 s on 16 vCPUs (Intel Xeon).", "Together these used 11 vCPU-hours."]}}